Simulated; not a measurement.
{"property": "energy of a planar fault", "host": "AlSb", "host_structure": "zinc-blende", "fault": "twin lamella three spacings thick on (1 1 1)", "series": ["The twin lamella three spacings thick on (1 1 1) in zinc-blende crystals", "Planar faults in zinc-blende AlSb"], "definition": "The energy is the excess over the perfect crystal, for each unit of the fault's area. The energy is the whole inclusion's, with both its faces.", "method": "r²SCAN, with plane waves and PAW, in a periodic cell of 30 atoms with no vacuum, and one fault in its 54 Å. The stacking defines the structure, so none was searched for. The atoms and the cell relaxed along the normal, keeping the threefold symmetry. The plane waves faded out smoothly about a cutoff of 300 eV, with Gaussian smearing of 0.01 eV, and energies are taken to zero width. It was relaxed on 6×6×1 k-points, and its energy is on 11×11×1. The DFT code's search for lower electronic states ran on each final structure, and included magnetic ones. HSE06, PBEsol and LDA repeated it as single points on r²SCAN's structures, at 300, 300 and 300 eV. The structures were scaled by 0.997 for PBEsol and 0.989 for LDA, which brings the pure host to that functional's own volume. HSE06 took the coarser mesh, and its energies add r²SCAN's change from that to the finer one. TASK gave band edges alone. There is no spin–orbit coupling, and no vibration or temperature. Neighbours are listed out to 3.26 Å, or to 1.22 times the nearest one's distance if that is more.", "known_errors": "Against measured intrinsic, I2 and single Shockley faults in 20 semiconductors, the median error was 10% (6 mJ/m²) in r²SCAN, 11% in HSE06, 18% in PBEsol and 29% in LDA. r²SCAN missed by a factor of 1.7 to 4.6 in ZnO, where it was low, and in GaN, InN, BeO, ZnS and ZnSe, where it was high. Other stackings' energies weren't checked. Cells half as long again moved 14 faults' energies by 1.2 mJ/m² (0.5%) on average, and at most by 9 (2.5%).", "fault_energy_mJ_per_m2": {"r2SCAN": 26.5, "HSE06": 24.8, "PBEsol": 18.5, "LDA": 19.4}, "agreement": "The methods agree on the sign. They span 8, or 36% of their mean size.", "band_edges": {"about": "These are one-electron levels of the repeated cell, with no exciton. Each shift is from the perfect crystal's edge, aligned by the atoms' potentials midway between faults, and a narrowing over the gap means that the bands overlap. r²SCAN looked for the edges at the crystal's valleys and along lines of the plane's zone, and the other functionals took its best k-points, which are in the cell's first two reciprocal vectors. A share is a level's within 8 Å of a fault's middle, where 33% of the atoms lie. A level that the fault binds weakly or repels depends on the faults' spacing, and on the field that their steps of potential leave between them. A shift away from the gap comes from the repetition, and a lone fault has none. Against 12 measured falls of an exciton's energy at stacking faults, HSE06's narrowing had a median error of 23% (0.03 eV). It was within 15% for six of seven faults in 4H-SiC and 78% too large for the (4,1) fault, and 31 to 52% too small in GaN, ZnO and GaAs. Other boundaries' levels weren't checked. Cells half as long again moved five narrowings by 0.02 eV (14%) on average, and more than doubled 3C-SiC's, which is polar.", "HSE06": {"perfect_gap_eV": 1.767, "narrowing_eV": 0.019, "last_filled_level": {"shift_eV": 0.018, "share_near_a_fault": 0.59, "k_in_the_plane": [0.0, 0.0]}, "first_empty_level": {"shift_eV": -0.001, "share_near_a_fault": 0.44, "k_in_the_plane": [0.444, 0.0]}}, "r2SCAN": {"perfect_gap_eV": 1.503, "narrowing_eV": 0.021, "last_filled_level": {"shift_eV": 0.02, "share_near_a_fault": 0.57, "k_in_the_plane": [0.0, 0.0]}, "first_empty_level": {"shift_eV": -0.001, "share_near_a_fault": 0.45, "k_in_the_plane": [0.444, 0.0]}}, "TASK": {"perfect_gap_eV": 2.155, "narrowing_eV": -0.003, "last_filled_level": {"shift_eV": 0.017, "share_near_a_fault": 0.55, "k_in_the_plane": [0.0, 0.0]}, "first_empty_level": {"shift_eV": 0.021, "share_near_a_fault": 0.24, "k_in_the_plane": [0.444, 0.0]}}, "agreement_on_the_narrowing": "A method is within 0.01 of zero, so the sign is unsure. They span 0.024, or 167% of their mean size."}, "rise_in_an_electron's_potential_energy_across_the_fault_towards_the_cation_face_eV": {"r2SCAN": 0.006, "HSE06": 0.008, "PBEsol": 0.008, "LDA": 0.007}, "at_the_fault_r2SCAN": {"energy_for_each_cell_of_the_plane_meV": 27.3, "area_of_that_cell_ang2": 16.53, "on_the_coarser_mesh_mJ_per_m2": 27.0, "expansion_along_the_normal_ang": 0.029, "before_relaxing_mJ_per_m2": 27.5, "layers_by_cubic_or_hexagonal_stacking": "cccccchcchccccc", "nearest_inequivalent_atoms": [{"element": "Sb", "height_ang": -4.01, "stacking": "hexagonal", "neighbours_ang": "3 Al at 2.676, 1 Al at 2.687", "bader_charge_e": -1.83}, {"element": "Al", "height_ang": -3.12, "stacking": "cubic", "neighbours_ang": "4 Sb at 2.675", "bader_charge_e": 1.84}, {"element": "Sb", "height_ang": -0.45, "stacking": "cubic", "neighbours_ang": "4 Al at 2.675", "bader_charge_e": -1.84}, {"element": "Al", "height_ang": 0.44, "stacking": "cubic", "neighbours_ang": "4 Sb at 2.675", "bader_charge_e": 1.84}, {"element": "Sb", "height_ang": 3.12, "stacking": "cubic", "neighbours_ang": "4 Al at 2.676", "bader_charge_e": -1.84}, {"element": "Al", "height_ang": 4.01, "stacking": "hexagonal", "neighbours_ang": "3 Sb at 2.677, 1 Sb at 2.687", "bader_charge_e": 1.83}]}, "perfect_crystal_r2SCAN": {"space_group": "F-43m (216)", "unstrained_cell_to_which_the_indices_refer": {"a_ang": 6.178, "b_ang": 6.178, "c_ang": 6.178, "alpha": 90.0, "beta": 90.0, "gamma": 90.0}, "bulk_modulus_at_fixed_shape_and_sites_GPa": 56, "unstrained_gap_eV": 1.5, "atoms": [{"element": "Sb", "neighbours_ang": "4 Al at 2.675", "bader_charge_e": -1.84}, {"element": "Al", "neighbours_ang": "4 Sb at 2.675", "bader_charge_e": 1.84}]}, "structure_r2SCAN": {"space_group": "P3m1 (156)", "cell_ang": [[4.368, 0.0, 0.0], [2.184, 3.783, 0.0], [0.0, 0.0, 53.531]], "atoms_ang": ["Al 0.000 0.000 -0.014", "Sb 0.000 0.000 2.661", "Al 4.368 2.522 3.553", "Sb 4.368 2.522 6.228", "Al 2.184 1.261 7.119", "Sb 2.184 1.261 9.794", "Al 0.000 0.000 10.686", "Sb 0.000 0.000 13.361", "Al 4.368 2.522 14.252", "Sb 4.368 2.522 16.928", "Al 2.184 1.261 17.819", "Sb 2.184 1.261 20.493", "Al 0.000 0.000 21.390", "Sb 0.000 0.000 24.077", "Al 2.184 1.261 24.970", "Sb 2.184 1.261 27.644", "Al 4.368 2.522 28.535", "Sb 4.368 2.522 31.209", "Al 0.000 0.000 32.106", "Sb 0.000 0.000 34.793", "Al 4.368 2.522 35.686", "Sb 4.368 2.522 38.360", "Al 2.184 1.261 39.251", "Sb 2.184 1.261 41.926", "Al 0.000 0.000 42.817", "Sb 0.000 0.000 45.492", "Al 4.368 2.522 46.384", "Sb 4.368 2.522 49.059", "Al 2.184 1.261 49.950", "Sb 2.184 1.261 52.626"]}, "run_times": ["r²SCAN relaxation of the perfect crystal, in the DFT code (2 atoms): 8 s on 8 vCPUs (AMD EPYC).", "r²SCAN relaxation of a fault, with single points of it and of the perfect crystal, in the DFT code (30 atoms): 122 s on 16 vCPUs (Intel Xeon).", "HSE06 single points on r²SCAN's structures, in the DFT code (30 atoms): 354 s on 16 vCPUs (Intel Xeon 6975P-C).", "PBEsol search for the perfect crystal's volume, in the DFT code (2 atoms): 4 s on 8 vCPUs (AMD EPYC).", "PBEsol single points on r²SCAN's structures, in the DFT code (30 atoms): 49 s on 16 vCPUs (Intel Xeon).", "LDA search for the perfect crystal's volume, in the DFT code (2 atoms): 4 s on 8 vCPUs (AMD EPYC).", "LDA single points on r²SCAN's structures, in the DFT code (30 atoms): 55 s on 16 vCPUs (Intel Xeon).", "TASK single points on r²SCAN's structures, in the DFT code (30 atoms): 139 s on 16 vCPUs (AMD EPYC 9755)."]}